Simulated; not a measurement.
{"formula": "EuTaO4", "space_group": "C2/c", "property": "lattice thermal conductivity", "of": {"temperature_K": 300}, "method": {"name": "the phonons' Boltzmann equation with three-phonon, four-phonon and isotope scattering but none by spins, and wave-like tunnelling between branches, on forces from r²SCAN", "program": "The DFT code, phono3py 4.13 and FourPhonon 1.3, with our own scripts for the force constants", "known_error": "In our test of r²SCAN near 300 K on 44 crystals that are bonded in three dimensions, it lay typically 13% above single crystals' measured values and 50% above polycrystals', and one in ten was off by a factor of 2. None of those was a metal or a magnet, or held hydrogen."}, "notes": ["The crystal is taken as perfectly ordered, and any mixing of its elements on one kind of site, as in a solid solution, would usually lower the conductivity, and greatly if their masses differ widely.", "The conductivity is a mean over directions, for the perfect lattice as it is at 0 K, whether or not that survives to this temperature.", "The force constants were fitted to the forces in 118 randomly displaced supercells, with Born charges found by perturbation theory with PBEsol+U, on the crystal as relaxed in that, with a U of 8.8 eV on Eu.", "The forces are those of the ferromagnetic state that was calculated, at 0 K. Heat that the spins carry is left out, and so is their scattering of phonons. That scattering would lower the lattice's part, above all where the spins are disordered. In our test at 300 K, MnF₂, MnO and MnTe, and NiO and Fe₂O₃ with a U, came out at 0.7 to 1.4 times their measured conductivities, but Cr₂O₃ at 3.4 times.", "The strongest bonds set the cubic forces' share, which says little of a loosely held atom.", "The carriers' medians are weighted by the heat that each mode carries, and that of the free path needn't be the product of the other two. These medians follow whichever modes still carry the heat, so more scattering can raise them.", "Branches are counted from the lowest at each wavevector.", "The phonons' mesh has 770 wavevectors, and a listed mode's share of the heat is that of all its equivalent wavevectors together. The modes nearest Γ also stand for the longer waves that the mesh misses, so their shares, and those of the lowest frequencies, depend on the mesh.", "Tunnelling between branches is in the conductivity, and is left out of the shares of the heat and of the medians.", "An element's sites are numbered in the order in which the structure lists them.", "The heat capacity and the diffusivity too are the vibrations' alone.", "Wavevectors q are in the reciprocal axes of the conventional cell. After ≡ comes the shortest equivalent one.", "The values leave out spin–orbit coupling.", "The remaining notes are on the crystal's structure and ground state.", "r²SCAN puts Eu's filled 4f levels too high, which narrows the gap of a compound of divalent Eu or closes it, and its volume can be 5% too small. It also binds trivalent Eu too weakly, by about 0.6 eV for each Eu atom beyond its usual error, in our test against measurement.", "Beside the open 4f shell of trivalent Ce, Eu or Yb, the gap in r²SCAN usually opens at the 4f levels, and was 4 to 8 times too narrow in our tests on five oxides.", "r²SCAN can choose the wrong magnetic order, or give one to a crystal that really has none."], "caution": "The crystal's structure or ground state is in some doubt; see the notes after the results.", "values": {"conductivity_W_per_m_K": 5.6, "conductivity_by_axis_W_per_m_K": {"a": 6.3, "b": 4.5, "c": 6.4}, "principal_conductivities_W_per_m_K": [4.5, 5.8, 6.5], "isotopically_pure_conductivity_W_per_m_K": 5.6, "conductivity_in_100_nm_grains_W_per_m_K": 4.0, "conductivity_by_axis_within_one_100_nm_grain_W_per_m_K": {"a": 4.7, "b": 3.1, "c": 4.7}, "frequency_below_which_heat_is_carried_in_100_nm_grains_cm-1": {"50%": 84, "90%": 364}, "percent_of_heat_by_the_lowest_three_branches_in_100_nm_grains": 57, "lattice_thermal_diffusivity_mm2_per_s": 2.2, "isochoric_heat_capacity_MJ_per_m3_K": 2.52, "heat_carriers": {"median_free_path_nm": 23, "median_speed_km_per_s": 2.6, "median_lifetime_ps": 8.0, "percent_of_heat_capacity_that_carries_half_the_heat": 1.2}, "frequency_below_which_heat_is_carried_cm-1": {"50%": 65, "90%": 284}, "percent_of_heat_by_frequency_cm-1": {"0 to 50": 38, "50 to 100": 30, "100 to 150": 14, "150 to 200": 5, "200 to 250": 2, "250 to 300": 2, "300 to 350": 2, "350 to 400": 3, "400 to 450": 1, "over 450": 4}, "percent_of_heat_by_branch": {"1": 19, "2": 27, "3": 24, "4": 2, "5": 3, "6": 4, "7 to 36": 23}, "modes_that_carry_the_most_heat": [{"branch": 3, "at": "q = (0, 0, 1/11)", "equivalent_wavevectors": 2, "frequency_cm-1": 43, "speed_km_per_s": 5.4, "lifetime_ps": 37, "percent_of_heat": 2.9}, {"branch": 3, "at": "q = (0, 1/5, 0)", "equivalent_wavevectors": 2, "frequency_cm-1": 30, "speed_km_per_s": 4.9, "lifetime_ps": 57, "percent_of_heat": 2.9}, {"branch": 2, "at": "q = (1/7, 0, −1/11)", "equivalent_wavevectors": 2, "frequency_cm-1": 23, "speed_km_per_s": 3.2, "lifetime_ps": 92, "percent_of_heat": 2.4}, {"branch": 3, "at": "q = (1/7, 0, 0)", "equivalent_wavevectors": 2, "frequency_cm-1": 49, "speed_km_per_s": 5.4, "lifetime_ps": 30, "percent_of_heat": 2.4}, {"branch": 1, "at": "q = (1/7, 1/5, −1/11)", "equivalent_wavevectors": 4, "frequency_cm-1": 27, "speed_km_per_s": 2.9, "lifetime_ps": 61, "percent_of_heat": 2.0}, {"branch": 3, "at": "q = (0, 1/5, 1/11)", "equivalent_wavevectors": 4, "frequency_cm-1": 51, "speed_km_per_s": 5.0, "lifetime_ps": 17, "percent_of_heat": 1.9}, {"branch": 3, "at": "q = (1/7, 1/5, 0)", "equivalent_wavevectors": 4, "frequency_cm-1": 55, "speed_km_per_s": 5.0, "lifetime_ps": 16, "percent_of_heat": 1.7}, {"branch": 2, "at": "q = (0, 0, 1/11)", "equivalent_wavevectors": 2, "frequency_cm-1": 23, "speed_km_per_s": 3.0, "lifetime_ps": 68, "percent_of_heat": 1.7}], "heat_capacity_weighted_anharmonic_linewidth_percent_of_frequency": 2.2, "cubic_forces_at_classical_thermal_displacements_percent_of_harmonic": 15, "four_phonon_percent_of_heat_carrying_phonons_scattering": 5, "tunnelling_percent_of_conductivity": 6}, "structure": {"cell": {"a": 7.081, "b": 11.075, "c": 5.104, "beta": 130.32}, "sites": [["Eu", "4e", 0, 0.131, 0.25], ["Ta", "4e", 0, 0.6011, 0.25], ["O", "8f", 0.1551, 0.2904, 0.6639], ["O", "8f", 0.2373, 0.4695, 0.2049]], "relaxed_in": "r²SCAN", "starting_structure": "a calculated one from the Materials Project"}, "ground_state": {"method": "r²SCAN", "program": "dft", "energy_above_hull_meV_per_atom": 0, "magnetic_order": "ferromagnetic", "kind_of_order_is_decided_in_this_method": false}, "notes_on_the_results": {"notes": ["The direction of the lowest principal value lies along b.", "The conductivity would be 5% higher without four-phonon scattering, and 1% lower in the relaxation-time approximation.", "Our own correction for the longest sound waves, which phono3py's mesh samples poorly, gives 12% of the conductivity.", "The grains' walls are taken to scatter every phonon. The conductivity in grains includes 0.35 W/(m K) of tunnelling, which was calculated again with the walls' scattering added to the modes' widths. The values by axis within one grain include tunnelling.", "Tunnelling isn't calculated again for the mean values without four-phonon scattering and with one isotope of each element, but is held at 0.35 W/(m K).", "By the fitted force constants, the lowest optical mode at Γ is 107 cm⁻¹, moving the atoms mostly along b, with 59% of its kinetic energy on Ta, 31% on Eu and 10% on O; and the lowest mode of the waves that double the cell, at the zone-boundary point q = (1, 0, 0) ≡ (0, 1, 0), is 68 cm⁻¹, with 59% of its kinetic energy on Ta, 29% on Eu and 12% on O (10% on O2). A mode can be low because its atoms are heavy, so these shares needn't show which atom is held most loosely.", "A separate calculation of its harmonic spectrum, by frozen waves, found no imaginary mode at its own wavevectors.", "The remaining notes are on the crystal's structure and ground state.", "Its Eu has a moment of about 6 μB, which marks it as trivalent, or nearly so. The real trivalent ion has no moment in its ground state, since its orbital moment, which is left out here, cancels its spin. r²SCAN also puts its one empty majority-spin 4f level at or just above the Fermi level, which closes any real gap or makes it far too narrow.", "The magnetic order is undecided, since the lowest states are too close to rank with confidence.", "The gap depends on the order: in r²SCAN and on the same k-points, another state, with opposed spins and no net moment, has a gap that is 0.23 eV wider."]}, "run_times": {"this_property": ["Drawing of randomly displaced supercells: 2 s on 4 vCPUs (AMD EPYC).", "r²SCAN single point, 122 runs (spin-polarised): from 14 s (36 atoms, 12 k-points) to 68 s (60 atoms, 24 k-points) on 16 vCPUs (AMD EPYC), summing to 58 min.", "PBEsol+U single point, 4 runs (12 atoms, spin-polarised): from 8 s (36 k-points, light settings) to 12 s (60 k-points) on 4 vCPUs (AMD EPYC), summing to 41 s.", "PBEsol+U single point (12 atoms, 288 k-points, spin-polarised): 14 s on 16 vCPUs (AMD EPYC).", "PBEsol+U search for the lowest filling of the orbitals, 2 runs (12 atoms, 16 k-points, spin-polarised, light settings): 6 to 51 s each on 4 vCPUs (AMD EPYC).", "PBEsol+U relaxation (12 atoms, 60 k-points, spin-polarised, 7 steps): 29 s on 4 vCPUs (AMD EPYC).", "PBEsol+U single point with band energies, 2 runs (12 atoms, 288 k-points, spin-polarised): 12 s (bands at 20 k-points) and 15 s (bands at 110 k-points) on 16 vCPUs (AMD EPYC).", "PBEsol+U DFPT permittivity and Born charges with their ground state (12 atoms, 96 k-points, 192-point k-mesh for the field's response in a reduced basis, 320-point k-mesh for the sum of the electric susceptibility, spin-polarised): 4.0 min on 16 vCPUs (AMD EPYC).", "phono3py and FourPhonon, phonon Boltzmann transport with three-phonon scattering and randomly sampled four-phonon processes, after a fit of force constants to given forces (12 atoms, 770 three-phonon q-points): 6.4 min on 16 vCPUs (AMD EPYC).", "Together these used 18 vCPU-hours."]}}